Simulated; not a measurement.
{"formula": "K2Cu3PdF12", "space_group": "C2", "property": "effective masses", "method": {"name": "r²SCAN without spin–orbit coupling or phonons, as the bare bands' conductivity masses, averaged over each edge's carriers at 300 K", "program": "The DFT code and BoltzTraP2 26.3.1"}, "notes": ["A carrier's mass is the harmonic mean over directions.", "The distance to the next band is the least at one k-point, among the states within 0.1 eV of the edge.", "The moments are held in their order, which a real crystal may have lost at 300 K. Another order, even of nearly the same energy, can halve or double a heavy mass.", "Values are capped at 50 mₑ. A heavier mass is only rough, and the interpolation's noise can make it far too light.", "The remaining notes are on the crystal's structure and ground state.", "r²SCAN can choose the wrong magnetic order, or give one to a crystal that really has none."], "caution": "Some of these results are doubtful; see the notes after them.", "values": {"electron_mass_mₑ": 8.8, "electron_masses_by_direction_mₑ": {"normal to the bc plane": 5.7, "along b": 9.0, "along c": 18}, "electron_density_of_states_mass_mₑ": 8.4, "effective_density_of_conduction_states_at_300_K_per_cm3": 6.2e+20, "distance_to_the_next_conduction_band_of_its_spin_eV": 0.01, "hole_mass_mₑ": 35, "hole_masses_by_direction_mₑ": {"at 21° from [101]": 16, "along b": "over 50", "at 8° from [10−1]": "over 50"}, "hole_density_of_states_mass_mₑ": 13, "effective_density_of_valence_states_at_300_K_per_cm3": 1.2e+21, "distance_to_the_next_valence_band_of_its_spin_eV": 0.0}, "structure": {"cell": {"a": 12.019, "b": 7.006, "c": 7.675, "beta": 121.49}, "sites": [["K", "4c", 0.096, 0, 0.3123], ["Cu", "2a", 0, 0.5526, 0], ["Cu", "4c", 0.2474, 0.3107, 0.0003], ["Pd", "2b", 0, 0.5725, 0.5], ["F", "4c", 0.0871, 0.5779, 0.3484], ["F", "4c", 0.1147, 0.7753, 0.6685], ["F", "4c", 0.1186, 0.3756, 0.6751], ["F", "4c", 0.1211, 0.753, 0.0587], ["F", "4c", 0.1248, 0.3566, 0.0795], ["F", "4c", 0.179, 0.0598, 0.9389]], "relaxed_in": "r²SCAN", "starting_structure": "a calculated one from the Alexandria database"}, "ground_state": {"method": "r²SCAN", "program": "dft", "energy_above_hull_meV_per_atom": 30, "magnetic_order": "antiferromagnetic", "kind_of_order_is_decided_in_this_method": false}, "notes_on_the_results": {"notes": ["Holes: 15.5 mₑ at 21° from [101], 75 along b and 110 at 8° from [10−1], with a harmonic mean of 34.5. Their density-of-states mass, with all bands and valleys, is 13.1 mₑ. At the edge's own wavevector, the next band of its spin lies 0.09 eV lower. Among the states within 0.1 eV of the edge, that vertical distance falls to zero.", "HSE06 puts a band edge in another valley, so the masses may differ from these.", "The gap of these bands, 1.28 eV, is well under HSE06's, 3.17, but HSE06 can overstate the gaps of such compounds, so either may be the nearer.", "The magnetic cell is twice as large as the crystal's primitive cell. That folds the bands, so the next band can be the same one, brought from another wavevector.", "The remaining notes are on the crystal's structure and ground state.", "The crystal's relaxation began in space group R-3m with 18 atoms in the primitive cell, and didn't keep that symmetry.", "The magnetic order is undecided, since the lowest states are too close to rank with confidence.", "Without a U, the gap in r²SCAN of a compound with moments on an open d shell can be several times too narrow."], "on_the_method": {"known_error": "We have no test on magnets or on bands as narrow as its electrons' and holes', whose masses depend strongly on the functional, and whose real carriers often hop as small polarons."}}, "run_times": {"this_property": ["r²SCAN single point with band energies, 7 runs (36 atoms, 72 k-points, spin-polarised): from 86 s (bands at 33 k-points) to 8.2 min (bands at 160 k-points) on 16 vCPUs (Intel Xeon), summing to 39 min.", "BoltzTraP2, band interpolation and Boltzmann transport (36 atoms, 18 bands, 395 irreducible k-points): 7 s on 4 vCPUs (AMD EPYC).", "Together these used 10 vCPU-hours."]}}